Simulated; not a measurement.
{"formula": "Rb6NpO6", "space_group": "R-3", "property": "electric field gradients and quadrupole couplings", "method": {"name": "r²SCAN+U (U = 1 eV on Np)", "program": "dft", "known_error": "In our tests on 74 crystals, none a known magnet or with a U, 83 quadrupole couplings lay typically 10% from the measured ones, but small ones can be far off, and in four salts with nearly degenerate d orbitals Fe's Mössbauer splittings were mostly 1.6 to 3 times too large."}, "notes": ["The gradients are for atoms at rest. Vzz is the tensor's principal value of largest size. A coupling is the size of eQVzz/h, for the isotope's tabulated quadrupole moment Q (Stone, IAEA, INDC(NDS)-0833, 2021).", "Spin–orbit coupling is left out, which can move the gradients at and beside Np. In our tests it moved some heavy elements' by next to nothing, and Bi's in Bi₂Se₃ by over half.", "The gradients are those of the magnetic state, whose order, uneven filling of the orbitals or slight distortion can give a site a gradient or an asymmetry that the structure's symmetry forbids. Where it makes a site's atoms differ, the largest is given. An NQR line leaves out the hyperfine field of that order, which would split it.", "The remaining notes are on the crystal's structure and ground state.", "The ground state's moments on neptunium are the spins alone, without the orbital moments that spin–orbit coupling brings. The real moments on neptunium, and their order, may be quite different, or they may vanish.", "With spin–orbit coupling a gap in r²SCAN+U is usually too narrow, so it needn't be nearer the real one than the gap without.", "r²SCAN+U can choose the wrong magnetic order, or give one to a crystal that really has none."], "caution": "The crystal's structure or ground state is in some doubt; see the notes after the results.", "structure": {"cell": {"a": 10.47, "c": 8.865}, "sites": [["Rb", "18f", 0.0473, 0.2549, 0.6666], ["Np", "3a", 0, 0, 0], ["O", "18f", 0.0346, 0.1787, 0.1367]], "relaxed_in": "r²SCAN+U (U = 1 eV on Np)", "starting_structure": "a guess, made by putting other elements into another crystal's structure, and relaxing or resizing it with learned potentials"}, "values": {"sites": {"Rb": {"Vzz_1e21_V_per_m2": -11.2, "asymmetry": 0.75, "Vzz_axis": "at 57° to its shortest bond (to O)", "isotope": "87Rb", "quadrupole_coupling_size_MHz": 36.3, "highest_NQR_line_MHz": 19.7}, "Np": {"Vzz_1e21_V_per_m2": null}, "O": {"Vzz_1e21_V_per_m2": 3.18, "asymmetry": 0.16, "isotope": "17O", "quadrupole_coupling_size_MHz": 1.97, "highest_NQR_line_MHz": 0.587}}}, "ground_state": {"method": "r²SCAN+U", "program": "dft", "energy_above_hull_meV_per_atom": 0, "magnetic_order": "ferromagnetic", "kind_of_order_is_decided_in_this_method": false}, "notes_on_the_results": {"notes": ["In 10²¹ V/m², Vzz comes out as +1.01 (asymmetry 0.00) at Np. That isn't given as a value, since the f shell may be partly filled, and this calculation can't be relied on for which of its orbitals are filled.", "The remaining notes are on the crystal's structure and ground state.", "The magnetic order is undecided, since the lowest states are too close to rank with confidence.", "The electrons with a U may settle in several states, and this is the lowest that a search found in this cell."]}, "run_times": {"this_property": ["r²SCAN+U single point with electric field gradients (13 atoms, 160 k-points, spin-polarised): 18 s on 16 vCPUs (Intel Xeon)."]}}